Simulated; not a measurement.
{"formula": "Ti2Rh2SbAs", "space_group": "Pm", "property": "point defect", "of": {"defect": "O on As's site", "site": ["As", "1a", 0.2455, 0, 0.2447]}, "method": {"name": "r²SCAN supercell at one k-point, searched from several starting structures in PBEsol, corrected for its size, and set against HSE06's band edges", "program": "VASP 6.6.1, with our DFT code for the band edges and the permittivity, and pydefect 0.10.1 for the correction"}, "notes": ["This method has missed carriers that trap themselves on low-spin Co in its oxides, so it may miss one on Rh here, and a level near a band edge may in truth be deeper.", "O₂ is taken as no richer than at 1000 K and 1 bar, and all else is at 0 K.", "Only the nearest neighbours are listed, so longer bonds may be left out."], "caution": "Some of these results are doubtful; see the notes after them.", "values": {"host_band_gap_eV": 1.5, "stable_charges": [0, -1, -2, -3], "further_charges_may_be_stable": true, "transition_levels": [{"charges": "0/-1", "above_valence_band_eV": 0.34, "below_conduction_band_eV": 1.16}, {"charges": "-1/-2", "above_valence_band_eV": 0.8, "below_conduction_band_eV": 0.69}, {"charges": "-2/-3", "above_valence_band_eV": 1.1, "below_conduction_band_eV": 0.4}], "formation_energy_with_fermi_level_at_valence_band_top_eV": {"0": 5.11, "-1": 5.45, "-2": 6.25, "-3": 7.35}, "formation_energy_with_fermi_level_in_mid_gap_eV": 4.7, "growth_for_these_energies": {"favours_the_defect": "most", "chemical_potentials_from_elements_at_0_K_eV": {"O": -4.39, "As": -1.17}, "in_equilibrium_with": ["the phases into which the crystal would decompose, in its place", "solid TiRhAs from OQMD", "solid TiRhSb (structure by analogy)", "solid Ti₂O₃ from the Materials Project", "solid Ti₃Rh₅ from the Materials Project", "solid Ti₂Rh₅Sb from Alexandria"]}, "unpaired_electrons": {"0": 1, "-1": 0, "-2": 1, "-3": 0}, "capture_of_a_carrier": {"charge_before": -2, "captures": "hole", "zero_phonon_line_eV": 0.8, "relaxation_energy_eV": 0.12, "mean_phonon_energy_meV": 28, "huang_rhys_factor": 4.2, "classical_barrier_to_nonradiative_capture_eV": 0.99, "emission_peak_if_radiative_eV": 0.68, "emission_width_at_300_K_eV": 0.19}}, "structure": {"cell": {"a": 10.365, "b": 4.228, "c": 10.377, "beta": 109.5}, "sites": [["Ti", "1a", 0, 0, 0], ["Ti", "1a", 0.242, 0, 0.7521], ["Ti", "1a", 0.4932, 0, 0.4865], ["Ti", "1a", 0.7484, 0, 0.2462], ["Ti", "1b", 0.1203, 0.5, 0.363], ["Ti", "1b", 0.3678, 0.5, 0.1224], ["Ti", "1b", 0.6268, 0.5, 0.8768], ["Ti", "1b", 0.8684, 0.5, 0.6208], ["Rh", "1a", 0.2417, 0, 0.9986], ["Rh", "1a", 0.4967, 0, 0.7472], ["Rh", "1a", 0.7386, 0, 0.4892], ["Rh", "1a", 0.9984, 0, 0.2416], ["Rh", "1b", 0.1186, 0.5, 0.6287], ["Rh", "1b", 0.3684, 0.5, 0.3623], ["Rh", "1b", 0.6286, 0.5, 0.1279], ["Rh", "1b", 0.8779, 0.5, 0.8781], ["Sb", "1a", 0.4963, 0, 0.9988], ["Sb", "1a", 0.7474, 0, 0.7461], ["Sb", "1a", 0.9955, 0, 0.4949], ["Sb", "1b", 0.3691, 0.5, 0.6189], ["As", "1a", 0.2455, 0, 0.2447], ["As", "1b", 0.1212, 0.5, 0.8745], ["As", "1b", 0.6196, 0.5, 0.3692], ["As", "1b", 0.8733, 0.5, 0.1222]], "relaxed_in": "r²SCAN", "starting_structure": "a calculated one from the Open Quantum Materials Database"}, "ground_state": {"method": "r²SCAN", "program": "our DFT code", "energy_above_hull_meV_per_atom": 18, "magnetic_order": "none"}, "notes_on_the_results": {"notes": ["Charges from +1 to −3 were calculated, in a supercell of 72 atoms whose images lie 10.4 Å apart. There, at one mean-value k-point, away from Γ, VASP relaxed 25 defect structures with PBEsol, and then, with r²SCAN, the best at each charge that the defect held. A relaxation stops, often at its first step in the second functional, once it is predicted to gain under 4 meV more in the first or 8 meV in the second, and that gain is counted. One that runs out of steps may have up to 50 meV left. The size correction (after Kumagai and Oba) uses a static permittivity of 25 to 26 by axis. Of three sites it is on the one that is lowest at a charge of +1, by 0.03 and 0.04 eV in PBEsol. Its other charges were started only there, and on another site its levels may differ. Of the four sites that As has, only three were calculated.", "Aligned by the mean electrostatic potential, HSE06's valence-band top lies 0.22 eV below r²SCAN's, and its conduction-band bottom 0.33 eV above r²SCAN's, whose gap is 0.95 eV with the supercell's settings. These values leave out spin–orbit coupling, which narrows the ground state's gap by 0.04 eV. Unless it is said below, a deep level stays put while those edges move, so its depth changes by that edge's shift.", "At a charge of 0 the hole has a wide orbital made of the band's own states, so that hole's energy is counted from the valence-band top, and moves with it from r²SCAN to HSE06.", "At a charge of 0, with one unpaired electron and 74% of the atoms' spin on four Ti, it has 3 Ti at 1.93 to 2.95 Å and 1 Rh at 2.22 Å, where As had 4 Rh at 2.55 Å and 6 Ti at 2.93 to 2.96 Å (of which 3 Ti are now 3.59 to 4.09 Å away and 3 Rh are now 2.77 to 3.89 Å away), and lies 1.4 Å off the site. At a charge of −1, it has 3 Ti at 1.90 to 2.97 Å and 2 Rh at 2.21 to 2.74 Å, where As had 4 Rh at 2.55 Å and 6 Ti at 2.93 to 2.96 Å (of which 3 Ti are now 3.62 to 4.19 Å away and 2 Rh are now 2.85 to 3.93 Å away), and lies 1.4 Å off the site. At a charge of −2, with one unpaired electron and 57% of the atoms' spin on three Ti, it has 3 Ti at 1.90 to 2.92 Å and 1 Rh at 2.18 Å, where As had 4 Rh at 2.55 Å and 6 Ti at 2.93 to 2.96 Å (of which 3 Ti are now 3.64 to 4.16 Å away and 3 Rh are now 2.84 to 3.98 Å away), and lies 1.5 Å off the site. At a charge of −3, it has 3 Ti at 1.91 to 2.77 Å and 2 Rh at 2.20 to 2.70 Å, where As had 4 Rh at 2.55 Å and 6 Ti at 2.93 to 2.96 Å (of which 3 Ti are now 3.67 to 4.12 Å away and 2 Rh are now 3.06 to 3.99 Å away), and lies 1.5 Å off the site.", "These energies put the crystal 18 meV per atom above its competing phases of other formulas, which is within the functional's error, so it is taken as level with them, which narrows the chemical potentials' range or fixes them.", "At a charge of −2 the defect can capture a hole from the valence-band top, which frees 0.80 eV. The atoms then move, by 2.0 amu^½ Å in mass-weighted distance, and give 0.12 eV to phonons, so the emission peaks at 0.68 eV. By the forces that set off that motion, the phonons' mean energy is 28 meV, and so the Huang–Rhys factor is 4.2. That makes the band 0.14 eV wide at half its height in the cold, and 0.19 eV at 300 K. The two states' parabolas cross 0.99 eV up, which is the classical barrier to capture without light. Any error in HSE06's gap passes into these energies. Stiff modes rule the phonons' mean energy, so the Huang–Rhys factor is a lower bound. In our tests in GaN, this method's emission peaks were 0.15 to 0.9 eV too low.", "The charge +1 would be stable if its energy weren't taken to move with the valence-band top from r²SCAN to HSE06. In our runs HSE06 gave about two thirds of such defects a positive charge, so any level near that band may be wrong, and +1 may be stable.", "With the Fermi level at the valence-band top, the formation energy is 5.21 eV at a charge of +1. By these runs that charge is never stable, and in a larger cell the defect may not keep it.", "The remaining notes are on the crystal's structure and ground state.", "Without spin–orbit coupling, a narrow gap in r²SCAN of a compound of Sb, Te, Hg or Tl can be too wide as well as too narrow."], "on_the_method": {"known_error": "Twenty donors' levels were 0.15 eV from measured ones on average, but the seven deeper than 0.1 eV were 0.4 off and the worst 1.4; formation energies were 0.5 eV off for Schottky and Frenkel pairs, nearly all in halides, and a like calculation of neutral oxygen vacancies was 0.8 eV off."}}, "run_times": {"this_property": ["Our DFT code, r²SCAN single point (24 atoms, 24 k-points): 48 s on 4 vCPUs (Intel Xeon).", "Our DFT code, HSE06 single point with band energies (24 atoms, 48 k-points, bands at 3 k-points): 10 min on 32 vCPUs (Intel Xeon).", "Our DFT code, r²SCAN single point with band energies (24 atoms, 48 k-points, bands at 4 k-points): 10 s on 16 vCPUs (AMD EPYC).", "Our DFT code, r²SCAN DFPT Γ-point phonons, permittivity and Born charges with their ground state (24 atoms, 60 k-points, further k-points of its own for the field's response): 14 min on 16 vCPUs (Intel Xeon).", "pydefect, finite-size charge corrections, 28 runs: 2 to 4 s each on 4 vCPUs, summing to 61 s.", "Its runs, timed or not, include those on the perfect crystal, and any on an element, but not those behind its hull of competing phases."]}}